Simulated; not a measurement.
{"formula": "Sr3RhTiO7", "space_group": "I4mm", "property": "orbital make-up of the electronic states", "method": {"name": "r²SCAN, with Löwdin's projections of the states", "program": "our DFT code", "known_error": "In our tests on 61 crystals, our DFT code and VASP agreed within 0.05 eV on a centre and 1 point on a share nine times in ten, but another choice of orbitals often changes a share by 10 to 60% of itself, and typically moves a centre by 0.1 eV, or by 0.3 for an early metal's d and 0.7 for a metal's p."}, "notes": ["Our DFT code projects the states on free atoms' orbitals, made orthogonal by Löwdin's method, and our own script averages over energy, so counts and shares are approximate.", "A shell's centre is the mean energy of the middle 80% of its filled states, over all its element's atoms, and its marks are the means around their 10% and 90% points. Its count includes its share of the bonds, so a formally empty shell has one too.", "What a shell has below the lowest energy that is counted, as in the 2s bands of N, O and F, is left out, so its count can be short.", "Energies are from the Fermi level, and states are counted down to −12 eV. A shell may have gaps between its marks, so its centre is a mean and needn't be a level. Weight in a distant band can pull a mark far out, and the centre too.", "Densities of states are of both spins, and are converged to about 5%, except beside narrow peaks and in dips. Those at the Fermi level are averaged over about 0.1 eV, so beside a steep edge they take in its tail.", "The rest of the states lies in shells that aren't named, such as most elements' outer s, or in no orbital, as between the atoms. Most metals' empty p shells aren't projected on, so their neighbours' counts and shares take in part of that weight.", "The empty d shell of Sr is projected on for the shares, and not for the counts.", "The d shell of Sr is wide enough to take in part of the neighbours' states, so its weight at the Fermi level can be too high.", "The remaining notes are on the crystal's structure and ground state.", "Without a U, r²SCAN can turn an insulating oxide or halide with moments into a metal.", "r²SCAN can give a metal moments that are too large, or that the real one lacks, and can choose the wrong order."], "caution": "The crystal's structure or ground state is in some doubt; see the notes after the results.", "structure": {"cell": {"a": 3.905, "c": 20.404}, "sites": [["Sr", "2a", 0, 0, 0], ["Sr", "2a", 0, 0, 0.1835], ["Sr", "2a", 0, 0, 0.3689], ["Rh", "2a", 0, 0, 0.7819], ["Ti", "2a", 0, 0, 0.5863], ["O", "2a", 0, 0, 0.4908], ["O", "2a", 0, 0, 0.6828], ["O", "2a", 0, 0, 0.8808], ["O", "4b", 0, 0.5, 0.0874], ["O", "4b", 0, 0.5, 0.2801]], "relaxed_in": "r²SCAN", "starting_structure": "a calculated one, made by putting other elements into a structure from the Materials Project or the Crystallography Open Database and relaxing it with the learned potential PET-OMat"}, "values": {"filled_shells": {"Rh 4d": {"electrons_per_atom": 6.9, "centre_eV": -3.92, "lower_mark_eV": -6.8, "upper_mark_eV": -0.5}, "Ti 3d": {"electrons_per_atom": 2.0, "centre_eV": -4.14, "lower_mark_eV": -5.3, "upper_mark_eV": -2.5}, "O 2p": {"electrons_per_atom": 5.1, "centre_eV": -3.17, "lower_mark_eV": -5.7, "upper_mark_eV": -1.3}}, "states_at_the_fermi_level_per_eV_per_atom": 0.18, "mean_states_per_eV_per_atom_in_ranges_from_the_fermi_level": {"−1.5 to 0 eV": 0.36, "−0.3 to 0 eV": 0.15, "0 to 0.3 eV": 0.23, "0 to 1.5 eV": 0.1}, "shares_at_the_fermi_level_percent": {"Rh 4d": 55, "O 2p": 39, "Sr 4d": 3, "the rest": 3}, "states_at_the_fermi_level_per_eV_per_atom_of_its_element": {"Sr 4d": 0.023, "Rh 4d": 1.17, "Ti 3d": 0.003, "O 2p": 0.12}}, "ground_state": {"method": "r²SCAN", "program": "our DFT code", "energy_above_hull_meV_per_atom": 13, "magnetic_order": "ferromagnetic", "kind_of_order_is_decided_in_this_method": false}, "notes_on_the_results": {"notes": ["Within 1.5 eV of the Fermi level the density of states, per eV and atom and averaged over about 0.1 eV, is highest (0.59) at the lower end of that range. Within 1.5 eV of the Fermi level it is lowest (0.053) at +0.85 eV.", "The remaining notes are on the crystal's structure and ground state.", "The magnetic order is undecided, since the lowest states are too close to rank with confidence.", "The ground state leaves out spin–orbit coupling, which is strong on Rh, and can change or remove the moments, and with them the order and any gap."]}, "run_times": {"this_property": ["Our DFT code, r²SCAN single point with density of states, 2 runs (12 atoms, 9×9×9 k-mesh, 17×17×17 k-mesh for the density of states, spin-polarised): 1.7 to 2.1 min each on 16 vCPUs (AMD EPYC).", "Of these, the runs added for the analysis of the shells (methods run: r²SCAN) used 28 vCPU-minutes.", "Of these, the runs added for the analysis of the Fermi level (methods run: r²SCAN) used 34 vCPU-minutes.", "A calculation may also rest on runs that weren't added for it."]}}